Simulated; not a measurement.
{"formula": "Ag3BiO3", "space_group": "I4_1", "property": "self-trapping of a carrier as a small polaron", "of": {"carrier": "electron"}, "method": {"name": "r²SCAN supercell at one k-point, searched from several distortions in PBEsol, with the carrier's self-interaction avoided by taking its energy from an orbital of the distorted, neutral cell and its forces from a run with a twentieth of it, and corrected for the cell's size", "program": "VASP 6.6.1, with our DFT code for the permittivities, and pydefect 0.10.1 for the correction", "known_error": "In 34 cases in oxides and halides, of which only three were free holes, it agreed with measurement on whether a carrier traps itself."}, "notes": ["The values leave out spin–orbit coupling.", "The remaining notes are on the crystal's structure and ground state.", "r²SCAN puts Cu's and Ag's filled d levels too high, so such a compound's gap is typically 0.8 to 1.5 eV too narrow, and can close."], "caution": "Some of these results are doubtful; see the notes after them.", "structure": {"cell": {"a": 14.276, "c": 8.783}, "sites": [["Ag", "8b", 0.0001, 0.2295, 0], ["Ag", "8b", 0.0263, 0.5886, 0.1168], ["Ag", "8b", 0.054, 0.4095, 0.7849], ["Ag", "8b", 0.0595, 0.9169, 0.2253], ["Ag", "8b", 0.1449, 0.1965, 0.7666], ["Ag", "8b", 0.1492, 0.7158, 0.2464], ["Bi", "8b", 0.0986, 0.7783, 0.6299], ["Bi", "8b", 0.0994, 0.2716, 0.3777], ["O", "8b", 0.0376, 0.9075, 0.6637], ["O", "8b", 0.0354, 0.3994, 0.3377], ["O", "8b", 0.0443, 0.2822, 0.6525], ["O", "8b", 0.0429, 0.7945, 0.3617], ["O", "8b", 0.1254, 0.245, 0.1317], ["O", "8b", 0.1277, 0.7558, 0.8762]], "relaxed_in": "r²SCAN", "starting_structure": "a measured one from the Crystallography Open Database"}, "values": {"trapping_energy_eV": null}, "ground_state": {"method": "r²SCAN", "program": "our DFT code", "energy_above_hull_meV_per_atom": 3, "magnetic_order": "none"}, "notes_on_the_results": {"notes": ["The supercell has 112 atoms, and its images lie 11.0 Å apart. In that cell, at one mean-value k-point, away from Γ, VASP relaxed seven starting distortions with PBEsol, and then with r²SCAN the two lowest that stayed localised and the likeliest that didn't. In r²SCAN, at that k-point, the undistorted cell's lowest empty orbital is 49% on Ag, 36% on O and 15% on Bi, counting only what lies within spheres about the atoms, which would miss much of it if it is s-like. The electron's level is the energy of the lowest empty orbital of the distorted, neutral cell.", "The numbers below aren't settled, and the electron may not be trapped at all, since it is spread over many atoms, and bound only by the correction for the cell's size.", "A localised electron gains only 0.04 eV over a free one at the conduction-band bottom, which is too little to tell whether it traps itself. Its level lies 0.53 eV below that edge, and the distortion costs 0.49 eV of that. But little of this electron lies on any one atom. Beside defects, such electrons came out up to 1 eV deeper than in HSE06, so it may really be free.", "20% of its orbital is on one Ag, with 14% in all on two O nearby. The Ag's 2 bonds to O, of 2.14 Å, lengthen by between 0.23 and 0.29 Å. The angle between those two bonds closes from 175° to 166°.", "These energies already include pydefect's correction for the cell's small size, mostly for the ions' polarisation beyond it. It lowers the electron's energy by 0.12 eV and deepens its level by 0.23 eV, but those parts depend on the supercell, and only the totals belong to the crystal. The correction uses a high-frequency permittivity of 7.2, and a static permittivity of 15.0 to 17.0 by axis.", "Other starting structures left the electron on and around one Ag of another site (one with 2 O neighbours), 0.01 eV higher (too little to tell which is truly lower). Starting from a distortion around Bi didn't leave the electron there in PBEsol. A lower state may have been missed, since the starting structures covered two of the six sites of Ag.", "Hopping barrier: 0.02 eV, too small to resolve, since the electron's energy is about as low at a hop's midpoint as at its ends. The hop that was calculated, between equivalent sites, moves the electron 3.07 Å, counted between the atoms that hold most of it. Tunnelling is left out. Hops by way of the other kinds of Ag site weren't calculated, and may be easier. In our one comparison with a measured barrier for an electron, in LiNbO₃, this method's was 0.26 eV too low."]}, "run_times": {"this_property": ["Our DFT code, r²SCAN DFPT Γ-point phonons, permittivity and Born charges with their ground state (56 atoms, 3×3×3 k-mesh, further k-points of its own for the field's response): 21 min on 16 vCPUs (Intel Xeon).", "pydefect, finite-size charge corrections, 9 runs: 2 to 6 s each on 4 vCPUs (AMD EPYC), summing to 34 s."]}}